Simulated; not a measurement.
{"material": "amorphous Si₃₄Se₆₆", "nominal_atomic_percent": {"Se": 66.0, "Si": 34.0}, "how_its_cells_were_made": "A learned potential (a NEP) cooled 6 melts of about 100 atoms (starting temperature 1200 K) at 0.7 K/ps, under 0.3 GPa, and another, PET-MAD, annealed them. VASP, in r²SCAN+rVV10 without spin, then relaxed each glass's atoms and volume at 0 K. The melts were cooled under a load, which was chosen to bring six trial glasses near their measured densities. So fast a quench leaves more disorder than a real glass has, and the composition may really crystallise or unmix.", "cell": "Number 4 of 6. One cell's values scatter about the glass's.", "atoms_in_the_cell": {"Se": 66, "Si": 34}, "structure": {"method": "A learned potential's quench, last relaxed in r²SCAN+rVV10 by our DFT code.", "cubic_cell_side_angstrom": 14.812, "positions_angstrom": {"Se": [[7.21, 4.29, 0.07], [7.42, 12.67, 7.56], [11.51, 2.97, 1.3], [3.23, 6.54, 7.65], [6.47, 9.95, 12.51], [13.7, 6.15, 9.82], [11.84, 9.27, 10.52], [2.27, 2.91, 4.36], [13.4, 7.9, 5.83], [12.32, 0.55, 13.5], [3.43, 11.37, 3.99], [2.41, 1.25, 12.9], [6.6, 7.17, 6.91], [13.45, 11.52, 4.85], [9.9, 14.72, 8.91], [0.41, 14.5, 4.72], [11.24, 5.36, 7.33], [10.48, 9.77, 4.28], [1.64, 3.67, 10.01], [3.73, 8.48, 1.59], [0.53, 9.36, 10.7], [1.7, 8.03, 4.93], [3.28, 14.71, 2.14], [8.41, 9.22, 9.31], [0.22, 1.35, 1.16], [6.21, 0.97, 14.41], [0.65, 12.27, 1.84], [5.79, 6.83, 10.58], [9.19, 9.17, 0.12], [9.64, 11.99, 12.85], [10.15, 6.39, 11.52], [11.02, 11.23, 7.75], [14.81, 4.3, 6.53], [5.18, 3.6, 6.82], [11.19, 5.88, 3.53], [14.76, 0.24, 10.65], [8.82, 2.24, 11.94], [8.26, 4.59, 5.05], [6.16, 0.74, 9.54], [1.92, 6.33, 12.29], [2.39, 12.45, 12.15], [6.61, 13.62, 3.64], [4.77, 5.89, 3.97], [5.56, 3.49, 11.59], [7.77, 1.18, 6.12], [1.35, 5.94, 2.21], [12.26, 10.81, 0.67], [13.43, 5.14, 3.43], [3.58, 3.42, 0.92], [5.96, 2.27, 3.18], [12.22, 14.19, 2.29], [9.13, 12.69, 1.7], [1.83, 1.11, 7.77], [13.04, 2.21, 8.74], [1.13, 9.64, 14.14], [4.12, 14.63, 5.79], [13.73, 8.64, 2.4], [5.39, 11.62, 0.74], [11.56, 2.53, 5.3], [14.1, 3.52, 12.64], [8.42, 3.83, 8.81], [13.3, 7.19, 13.35], [4.84, 9.8, 9.01], [13.44, 12.01, 12.15], [10.24, 13.55, 5.25], [6.9, 9.87, 3.38]], "Si": [[8.75, 9.88, 12.8], [7.76, 0.03, 8.1], [12.76, 9.39, 4.31], [7.0, 2.74, 13.21], [0.65, 10.97, 12.32], [0.89, 14.46, 2.47], [10.54, 4.58, 5.28], [2.93, 7.11, 3.29], [5.05, 7.56, 8.55], [11.29, 11.54, 5.47], [4.82, 10.23, 2.48], [0.34, 2.79, 8.15], [0.49, 8.09, 12.61], [0.77, 2.11, 11.61], [12.61, 3.61, 6.97], [9.69, 13.0, 7.4], [7.1, 11.85, 2.25], [7.23, 2.59, 10.31], [7.44, 3.33, 6.79], [3.73, 2.2, 2.8], [13.38, 12.78, 0.96], [5.79, 2.75, 0.95], [12.28, 7.19, 11.32], [14.64, 7.11, 3.84], [12.62, 1.2, 0.92], [4.91, 5.82, 6.24], [6.43, 9.02, 10.45], [1.04, 14.24, 12.54], [4.38, 13.42, 3.89], [13.85, 13.71, 13.67], [9.73, 8.62, 11.05], [2.13, 0.93, 5.51], [0.25, 5.11, 11.33], [10.08, 11.26, 0.17]]}}, "density": {"method": "The volume that VASP's r²SCAN+rVV10 gave after the learned potential's quench.", "known_error": "It was about 4% under the measured density in 32 chalcogenide glasses and films.", "g_per_cm3": 3.15}, "thermal_conductivity": {"method": "Calculated by the harmonic theory of Allen and Feldman, in r²SCAN+rVV10 without spin, by our plane-wave PAW DFT code. That relaxed the cell's atoms again at its volume, to 0.003 eV/Å, and found its force constants by perturbation theory, at 300 eV and Γ. They were interpolated to 4×4×4 wavevectors, with the long-ranged forces of the Born charges. A mode's diffusivity sums its couplings to the others by the heat flux, and we gave that sum's delta function a Gaussian's standard deviation of 0.51 meV, which is four spacings of the lower half of the modes. The modes have Bose–Einstein statistics, and the structure is frozen at every temperature. Anharmonicity, the long free paths of sound waves, any electrons' heat and a film's interfaces are left out.", "known_error": "It usually reads low, and it failed its check on changes. For about 35 chalcogenide glasses and films at room temperature, it gave a median of about 0.75 of the measured value, and 0.6 to 1.15 for eight in ten. Most bulk selenides read about 0.7, as did Ge₂Sb₂Te₅, the best-measured film, while one laboratory's films and two Te-rich glasses mostly read high. It followed the changes among bulk Ge–Ga–Se glasses, but among like tellurides it did worse than assuming none. Other temperatures are unchecked, and many such glasses soften or crystallise below 600 K.", "at_300_k_w_per_m_k": 0.17, "along_x_y_and_z_at_300_k_w_per_m_k": [0.165, 0.2, 0.145], "by_temperature_w_per_m_k": {"100 K": 0.126, "150 K": 0.145, "200 K": 0.157, "250 K": 0.165, "300 K": 0.17, "400 K": 0.176, "500 K": 0.179, "600 K": 0.181}}, "dielectric_response": {"method": "Perturbation theory in r²SCAN+rVV10 by our DFT code, on one shifted k-point, with the ions' part from the harmonic modes at Γ. One soft mode can dominate that part in a cell.", "known_error": "These weren't checked against measurements, and defect levels in a quenched cell's gap can inflate them. In 99 chalcogenide cells the electronic constant was a median 6% above that of a method in VASP, and the static one 9%.", "electronic_dielectric_constant": 4.39, "static_dielectric_constant": 5.75, "mean_born_charges_e": {"Se": -1.09, "Si": 2.11}}, "run_times": ["r²SCAN+rVV10 relaxation, perturbation theory with a field and Allen–Feldman sums in our DFT code (100 atoms): 932 s on 16 vCPUs (AMD EPYC)."]}